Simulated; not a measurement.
{"formula": "Y3AlN", "space_group": "Cmcm", "property": "magnetic moments under pressure", "method": {"name": "r²SCAN, from cells of slightly less and more volume with the shape and atoms relaxed, at 0 K", "program": "dft", "known_error": "In our tests of r²SCAN on three strongly magnetic metals, the net moment's fall with pressure was within 12% of the measured one in two of them, but three times too small in YFe₂, and in 29 crystals whose d ln m/d ln V was 1 or more, another meta-GGA found no magnetic order in half, and typically differed by a factor of two in the rest."}, "notes": ["The remaining notes are on the crystal's structure and ground state.", "r²SCAN can give a metal moments that are too large, or that the real one lacks, and can choose the wrong order."], "structure": {"cell": {"a": 3.59, "b": 12.789, "c": 9.633}, "sites": [["Y", "4c", 0, 0.0457, 0.25], ["Y", "8f", 0, 0.3764, 0.0451], ["Al", "4c", 0, 0.7426, 0.25], ["N", "4a", 0, 0, 0]], "relaxed_in": "r²SCAN", "starting_structure": "a calculated one from the Alexandria database"}, "values": {"log_moment_slope_with_log_volume": -0.32, "hydrostatic_bulk_modulus_GPa": 82.2}, "ground_state": {"method": "r²SCAN", "program": "dft", "energy_above_hull_meV_per_atom": 97, "magnetic_order": "antiferromagnetic"}, "notes_on_the_results": {"notes": ["With 2% less and more volume (steps of 0.02 in ln V), and the shape and atoms relaxed, in the same magnetic order, the pressure changes by +1.71 and −1.58 GPa, which is a bulk modulus of 82.2 GPa. Each 1% of volume changes a by 0.31%, b by 0.38% and c by 0.30%.", "The integral of the spin density's size, which is 0.19 μB per atom, changes by +0.56% when squeezed and by −0.71% when stretched, so d ln m/d ln V is −0.32.", "The remaining notes are on the crystal's structure and ground state.", "The crystal lies 97 meV per atom above another structure of this formula, one built by analogy with a form of Dy₃AlN, in space group Pm-3m."]}, "run_times": {"this_property": ["r²SCAN relaxation in a fixed cell, 6 runs (20 atoms, 198 k-points, spin-polarised): from 27 s (1 step) to 89 s (3 steps) on 16 vCPUs, summing to 5.1 min."]}}